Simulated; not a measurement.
{"formula": "ScMg4Ga5", "space_group": "P4/mmm", "property": "relaxed structure and formation energy", "method": {"name": "r²SCAN", "program": "dft", "known_error": "On alloys and other crystals with few anions or none in our tests, it missed measured formation enthalpies by 0.05 eV per atom and volumes by 1.5% on average. Its competing phases and elements may have used any of our builds. Put on one zero, their energies agreed within 0.13 meV per atom in nine of ten, but about one magnetic run in fifty ended in another state."}, "notes": ["DFT took every step of the relaxation. No distortion of lower symmetry was looked for, except any that an order of spins or orbitals brings, so the crystal may be unstable against one.", "The hull is built from a list of measured and predicted phases of these elements, in the same method. Most of those were relaxed by a learned potential and then loosely by DFT, which in a few left the potential's cell as it was.", "In our tests the cohesive energies of 22 transition metals missed by 0.4 eV per atom on average, and a compound carries its elements' errors in proportion.", "The states at the Fermi level are averaged over about 0.1 eV.", "A label such as Mg1 counts that element's sites, in the structure's order.", "The formation energy is relative to hcp Sc (ferromagnetic in r²SCAN, unlike the real metal; the moments lower that metal by about 40 meV per Sc atom), hcp Mg and α-Ga.", "Our list of phases has no other structure of this formula, so none was compared."], "structure": {"cell": {"a": 3.36, "c": 16.424}, "sites": [["Sc", "1a", 0, 0, 0], ["Mg", "2g", 0, 0, 0.2024], ["Mg", "2g", 0, 0, 0.4], ["Ga", "1d", 0.5, 0.5, 0.5], ["Ga", "2h", 0.5, 0.5, 0.1029], ["Ga", "2h", 0.5, 0.5, 0.3001]], "relaxed_in": "r²SCAN", "before_relaxation": {"source": "a calculated one from the Alexandria database", "space_group": "P4/mmm", "cell": {"a": 3.386, "c": 16.733}, "sites": [["Sc", "1a", 0, 0, 0], ["Mg", "2g", 0, 0, 0.2017], ["Mg", "2g", 0, 0, 0.3996], ["Ga", "1d", 0.5, 0.5, 0.5], ["Ga", "2h", 0.5, 0.5, 0.1007], ["Ga", "2h", 0.5, 0.5, 0.3004]]}}, "values": {"formation_energy_eV_per_atom": -0.215, "energy_above_hull_meV_per_atom": 87, "cohesive_energy_eV_per_atom": 2.72, "band_gap_eV": 0.0, "states_at_fermi_level_per_eV_per_atom": 0.38, "unenhanced_sommerfeld_coefficient_mJ_per_K2_per_mol_of_atoms": 0.91, "density_g_per_cm3": 4.39, "volume_Å3_per_atom": 18.54, "magnetic_order": "none", "dimensions_of_bonding": 3, "is_polar": false, "nearest_neighbours_Å": {"Mg–Ga": 2.87, "Sc–Ga": 2.92}, "neighbours": {"Sc": "8 Ga at 2.92 Å, 2 Mg at 3.32 Å and 4 Sc at 3.36 Å", "Mg1": "8 Ga (4 at 2.87 and 4 at 2.88 Å), 5 Mg (1 at 3.25 and 4 at 3.36 Å) and 1 Sc at 3.32 Å", "Mg2": "8 Ga at 2.89 Å and 6 Mg (1 at 3.25, 1 at 3.28 and 4 at 3.36 Å)", "Ga1": "8 Mg at 2.89 Å and 6 Ga (2 at 3.28 and 4 at 3.36 Å)", "Ga2": "4 Mg at 2.88 Å, 4 Sc at 2.92 Å and 1 Ga at 3.24 Å", "Ga3": "8 Mg (4 at 2.87 and 4 at 2.89 Å) and 6 Ga (1 at 3.24, 1 at 3.28 and 4 at 3.36 Å)"}, "lowest_mixture_of_other_formulas": [{"formula": "MgGa", "space_group": "Cmcm", "share_of_atoms": 0.4, "formation_energy_eV_per_atom": -0.173, "structure_is_by_analogy": true}, {"formula": "Mg2Ga", "space_group": "P-62c", "share_of_atoms": 0.3, "formation_energy_eV_per_atom": -0.154, "structure_is_from": "the Materials Project"}, {"formula": "ScGa2", "space_group": "Imma", "share_of_atoms": 0.3, "formation_energy_eV_per_atom": -0.624, "structure_is_from": "the Materials Project"}], "energy_above_that_mixture_meV_per_atom": 87, "lower_form_from_a_second_start": {"space_group": "P4/mmm", "cell": {"a": 3.067, "c": 19.667}, "sites": [["Sc", "1a", 0, 0, 0], ["Mg", "2g", 0, 0, 0.1986], ["Mg", "2g", 0, 0, 0.3996], ["Ga", "1d", 0.5, 0.5, 0.5], ["Ga", "2h", 0.5, 0.5, 0.0997], ["Ga", "2h", 0.5, 0.5, 0.2993]]}}, "notes_on_the_results": {"notes": ["Started from a learned potential's guess instead, DFT relaxes the crystal into another form, with space group P4/mmm and 18.50 Å³ per atom, which is 4 meV per atom lower. That form is antiferromagnetic, with moments of up to 0.28 μB within atomic spheres.", "Neighbours in that form: Sc has 8 Ga at 2.92 Å and 4 Sc at 3.07 Å [cuboctahedron]. Mg1 has 8 Ga (4 at 2.91 and 4 at 2.94 Å) and 4 Mg at 3.07 Å [cuboctahedron]. Mg2 has 8 Ga at 2.93 Å and 4 Mg at 3.07 Å [cuboctahedron]. Ga1 has 8 Mg at 2.93 Å and 4 Ga at 3.07 Å [cuboctahedron]. Ga2 has 4 Mg at 2.91 Å, 4 Sc at 2.92 Å and 4 Ga at 3.07 Å [cuboctahedron]. Ga3 has 8 Mg (4 at 2.93 and 4 at 2.94 Å) and 4 Ga at 3.07 Å [cuboctahedron]. The shortest Sc–Mg distance is 3.91 Å.", "The other values and the later notes are of the crystal, and not of that form.", "No lower state came from starting with parallel or opposed spins."]}, "run_times": {"relaxation_and_ground_state": ["The learned potential PET-MAD, first guess at the structure, which DFT may not use (10 atoms): 17 s on 4 vCPUs (AMD EPYC).", "r²SCAN single point, 10 runs (10 atoms): from 7 s (196 k-points, light settings) to 15 s (256 k-points, spin-polarised, light settings) on 4 vCPUs (AMD EPYC), summing to 2.0 min.", "r²SCAN single point, 12 runs (spin-polarised): from 7 s (20 atoms, 98 k-points, light settings) to 29 s (40 atoms, 64 k-points, light settings) on 16 vCPUs, summing to 2.4 min.", "r²SCAN relaxation, 5 runs: from 7 s (10 atoms, 256 k-points, 8 steps) to 20 s (20 atoms, 256 k-points, spin-polarised, 5 steps) on 16 vCPUs, summing to 68 s.", "r²SCAN relaxation (10 atoms, 72 k-points, 4 steps): 8 s on 4 vCPUs (AMD EPYC).", "r²SCAN single point with band energies (10 atoms, 256 k-points, bands at 141 k-points): 8 s on 16 vCPUs (AMD EPYC).", "Together these used 69 vCPU-minutes."]}}